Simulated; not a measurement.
{"property": "XPS core-level shifts at a defect", "host": "monoclinic HfO₂", "formula": "HfO2", "space_group": "P2_1/c", "defect": "Al on a site of Hf next to Si on a site of Hf", "symbol": "Al_Hf–Si_Hf(-1)", "charge": -1, "series": ["Core-level shifts of Al in monoclinic HfO₂", "Core-level shifts of Si in monoclinic HfO₂", "Core-level shifts of the host's atoms around a guest on a site of Hf next to Si on a site of Hf in monoclinic HfO₂"], "method": "Every value is calculated by DFT, and not measured, in the plane-wave PAW program VASP 6.6.1. The cell has 144 sites, on a lattice from r²SCAN in our DFT code, with one mean-value k-point, a cutoff of 410 eV and the PAW files Al_GW, Hf_sv_GW, O and Si_GW. The start is the lowest state of this charge in an earlier search of many sites, shapes and spins, in r²SCAN and HSE06. Its relaxation is in the meta-GGA r²SCAN, as a closed shell. That state's bonds, charges and core levels are used to choose at most three atoms, within 5.5 Å of the defect. On that structure, r²SCAN, the screened hybrid HSE06 and the GGA PBEsol give each one's binding energy as the difference of two total energies (ΔSCF), without and with a whole core hole. Its electron leaves the cell, the valence electrons relax, and the atoms and the other core electrons are held. The hole has no spin, and there is no spin–orbit coupling. Such an energy holds a constant of the PAW file, so only its shift is given, from a reference in the same supercell. Our own code aligns each cell with the perfect one by its far atoms' core levels, and takes out the potential of a charged defect's images, as Kumagai and Oba's point charges (Phys. Rev. B 89, 195205) in the crystal's calculated static permittivity. Bader charges are from critic2, with the smooth valence density summed in the whole density's basins, so they can differ from all-electron ones. The warm-ups start from neutral atoms' density, which in a charged cell draws a harmless warning from VASP's mixer (BRMIX).", "definitions": "A positive shift is to a higher binding energy. It's that between two peaks of one sample, with one Fermi level, in the limit of few defects. A defect that moves the Fermi level also moves all the peaks together, which isn't counted. A charged defect's own potential is counted, with no screening by free carriers or by a nearby defect of the other sign. The initial-state part is from the Kohn–Sham core level in the ground state, and the screening part is the rest, which is negative where the electrons screen the hole better than at the reference. The final state is the one that an SCF with a closed shell reached, and there are no satellites, widths or intensities. Few atoms lie beside a dilute defect, so a shift doesn't show that its peak could be seen. A small v is a vacancy.", "lab_check": "This method missed its lab check, whose mark was a mean miss of 25%. On 36 shifts of a host's atom with one or two known bonds changed, r²SCAN's mean miss was 0.63 eV, or 56% of the measured shifts' mean size (59% in HSE06 and 52% in PBEsol). Of the 34 that were measured at 0.3 eV or more, it gave 33 the right sign and 1 almost no shift, but it gave the smaller shift of Si–H in silicon the wrong sign. All are lines of O, C, Si, Ge or As, so no metal's line was checked, and none was measured at a lone defect in a bulk crystal. They are of the same bond at a surface, at an interface or in a film, where its strain, screening and charge differ. Our shift was too large in 13 of the 14 where our defect was charged (mostly O–H), and too small in 15 of the 22 where it was neutral. On 6 shifts between two forms of a guest, mostly in heavily doped or implanted samples, r²SCAN's mean miss was 2.55 eV (89%), with every sign right. Most of that miss is from two shifts in SiO₂ between forms of opposite charge, which it made about 2.5 times too large.", "known_error": "In our tests in r²SCAN, a cell about twice as large moved 35 shifts at 16 charged defects by a mean 0.02 eV (1.5% of their mean size) and at most 0.08, and 12 shifts at 6 neutral ones by a mean 0.04 eV (6%) and at most 0.15, at a deep defect in silicon. A cutoff of 600 eV with harder PAW files for the light elements moved 20 shifts by a mean 0.01 eV (0.7%). Like atoms' core levels in the perfect cells differ by up to 0.04 eV, and mostly by under 0.01, so a shift of under 0.1 eV means little. Searching 61 defects again, with three times the random moves, found a lower state at 7 of their 183 stable charges (4%).", "notes": ["In our tests on a few gas molecules, the frozen core of this PAW file for Al put two Al 2p shifts a mean 0.15 eV (12%) off all-electron ΔSCF's in PySCF.", "In our tests on a few gas molecules, the frozen core of this PAW file for Si made Si 2p shifts about 10% larger than all-electron ΔSCF's in PySCF with bonds to F or Cl, and about 20% with bonds to O."], "lines": [{"line": "Al 2p", "atom": "Al1", "which": "the defect's own Al", "neighbours_in_r²SCAN": "6 O at 1.85 to 2.01 Å", "Bader_charge_in_r²SCAN_e": 2.52, "against": "the line of Al_Hf(-1) in the same crystal", "shift_eV": {"r²SCAN": -0.19, "HSE06": -0.2, "PBEsol": -0.18}, "agreement_between_methods": "The three methods agree on the sign. They span 0.02 eV, or 11% of their mean size.", "parts_in_r²SCAN_eV": {"initial_state": -0.23, "screening": 0.04}, "alignment_and_images_included_in_r²SCAN_eV": -0.06, "reference_sites_in_r²SCAN": [{"neighbours": "6 O at 1.85 to 2.12 Å", "Bader_charge_e": 2.52}]}, {"line": "Si 2p", "atom": "Si2", "which": "the defect's own Si", "neighbours_in_r²SCAN": "4 O at 1.66 to 1.68 Å", "Bader_charge_in_r²SCAN_e": 3.16, "against": "the line of Si_Hf(0) in the same crystal", "shift_eV": {"r²SCAN": -0.59, "HSE06": -0.62, "PBEsol": -0.56}, "agreement_between_methods": "The three methods agree on the sign. They span 0.06 eV, or 10% of their mean size.", "parts_in_r²SCAN_eV": {"initial_state": -0.67, "screening": 0.08}, "alignment_and_images_included_in_r²SCAN_eV": -0.27, "reference_sites_in_r²SCAN": [{"neighbours": "4 O at 1.64 to 1.73 Å", "Bader_charge_e": 3.15}]}, {"line": "O 1s", "atom": "O4", "which": "the O whose bonds the defect changes most, or one of several such, which is on or near a site of its own, 1.7 Å from the nearest part of the defect", "neighbours_in_r²SCAN": "1 Si at 1.66 Å, 1 Al at 1.99 Å and 1 Hf at 2.15 Å", "Bader_charge_in_r²SCAN_e": -1.55, "against": "the line of O on the same kind of site in the perfect crystal", "shift_eV": {"r²SCAN": 0.69, "HSE06": 0.67, "PBEsol": 0.62}, "shift_from_the_mean_line_of_all_its_sites_eV": {"r²SCAN": 0.44, "HSE06": 0.41, "PBEsol": 0.38}, "agreement_between_methods": "The three methods agree on the sign. They span 0.07 eV, or 11% of their mean size.", "parts_in_r²SCAN_eV": {"initial_state": 0.16, "screening": 0.53}, "alignment_and_images_included_in_r²SCAN_eV": -0.33, "reference_sites_in_r²SCAN": [{"share": 0.5, "neighbours": "4 Hf at 2.14 to 2.25 Å", "Bader_charge_e": -1.35, "shift_from_the_mean_eV": 0.24}, {"is_this_atom's": true, "share": 0.5, "neighbours": "3 Hf at 2.04 to 2.14 Å", "Bader_charge_e": -1.29, "shift_from_the_mean_eV": -0.24}]}], "structure_in_r²SCAN": {"shape": "One Al lies 0.34 Å from a 7-fold site of Hf, with 6 O at 1.85 to 2.01 Å. One Si lies 0.73 Å from a 7-fold site of Hf, with 4 O at 1.66 to 1.68 Å. Those two atoms are 3.17 Å apart.", "largest_force_eV_per_Å": 0.02, "triplet_above_the_closed_shell_at_this_structure_and_k_point_eV": 4.67, "nearest_and_most_shifted_atoms": {"columns": "atom, x, y and z (Å from the defect's middle), Bader charge (e), and initial-state shift (eV; Al 2p, Hf 4f, O 1s and Si 2p) from its own site in the perfect crystal, or for one of the defect's own atoms from its reference", "rows": ["Al1 -0.348 -0.945 1.223 +2.52 -0.23", "Si2 0.349 0.945 -1.223 +3.16 -0.67", "O3 1.035 -0.110 -2.299 -1.49 +0.35", "O4 0.727 0.472 0.321 -1.55 +0.16", "O5 -1.291 0.674 -1.111 -1.50 -0.43", "O6 1.419 2.243 -1.289 -1.49 +0.27", "O7 1.213 -1.930 1.323 -1.39 -0.50", "O8 0.299 -0.160 2.855 -1.38 -0.42", "O9 -1.460 -2.297 2.173 -1.41 -0.29", "O10 -1.099 -1.947 -0.343 -1.44 -0.46", "O11 -1.874 0.260 1.744 -1.45 -0.50", "O12 -1.199 3.130 -0.385 -1.29 -0.80", "Hf13 2.410 1.787 0.596 +2.63 +0.05", "O14 -1.271 0.184 -3.590 -1.28 -0.96", "O15 -0.746 2.936 -3.197 -1.29 -0.92", "Hf16 2.020 -1.209 3.155 +2.64 -0.31", "Hf17 -1.783 1.839 -4.696 +2.64 -0.45", "O18 -3.071 3.270 -3.960 -1.29 -0.44"]}, "references": {"Al_Hf(-1)": "One Al lies on a 7-fold site of Hf, with 6 O at 1.85 to 2.12 Å.", "Si_Hf(0)": "One Si lies 0.52 Å from a 7-fold site of Hf, with 4 O at 1.64 to 1.73 Å."}, "primitive_cell_Å": ["5.1136 0.0000 -0.0068", "0.0000 5.1816 0.0000", "-0.8647 0.0000 5.2237"], "supercell_matrix": [[-1, 2, -1], [1, 2, 1], [2, -1, -1]], "nearest_image_Å": 12.4}, "run_times": ["r²SCAN relaxation in VASP, with core levels and a triplet's single point, 3 runs (144 atoms): 533 to 1,044 s each on 16 vCPUs (AMD EPYC, Intel Xeon).", "r²SCAN relaxation of the perfect cell in VASP, with core levels and Bader charges (144 atoms): 341 s on 16 vCPUs (AMD EPYC).", "r²SCAN single point in VASP, and its Bader charges in critic2, 4 runs (144 atoms): 180 to 335 s each on 16 vCPUs (AMD EPYC, Intel Xeon).", "r²SCAN single points without a core hole and with each, in VASP, from a semilocal warm-up, 4 runs (144 atoms): 285 to 891 s each on 16 vCPUs (AMD EPYC, Intel Xeon).", "HSE06 single point without a core hole, in VASP, from a semilocal warm-up, 4 runs (144 atoms): 1,096 to 2,311 s each on 16 vCPUs (AMD EPYC, Intel Xeon).", "HSE06 single point with a core hole, in VASP, from a semilocal warm-up, 7 runs (144 atoms): 1,254 to 2,163 s each on 16 vCPUs (AMD EPYC, Intel Xeon).", "PBEsol single points without a core hole and with each, in VASP, from a semilocal warm-up, 4 runs (144 atoms): 199 to 701 s each on 16 vCPUs (AMD EPYC).", "PBEsol single point without a core hole, in VASP, from a semilocal warm-up (144 atoms): 222 s on 16 vCPUs (AMD EPYC)."]}